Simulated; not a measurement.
{"formula": "Ba2MgWO6", "space_group": "Fm-3m", "property": "the electronic and static permittivities, Born charges and optical vibrations at Γ", "method": {"name": "the dielectric response, starting from the crystal as relaxed in PBE0", "program": "our DFT code", "run_in": "PBE0", "as_run": ["Our DFT code calculated the response to a field and the vibrations at Γ by perturbation theory in PBE0, for the relaxed crystal."], "by_quantity": ["birefringence: PBE0, of the electrons alone, at long wavelengths; in size", "refractive index: PBE0, of the electrons alone, at long wavelengths"], "in_general": "Perturbation theory gives the electronic permittivity and, except in most magnets, the Born charges. Where it can't take the ground state's functional, another stands in. Harmonic vibrations give the ions' part. Against measurements, r²SCAN's electronic permittivity was typically 5% off (HSE06's 2%), at worst 31% high or 66% low, and the top frequency 3%. Across 120 crystals, r²SCAN's static permittivity was typically 4% off below 20, and 21% above. Our DFT code gives the electrons' response and force constants. A repeat uses VASP. Our own scripts take slopes where runs give only forces or Berry phases, impose symmetry and sum rules, find the modes, and apply Gonze and Lee's formulas."}, "notes": ["Our DFT code calculated the response to a field and the vibrations at Γ by perturbation theory in PBE0, for the relaxed crystal."], "values": {"electronic_permittivity": 4.02, "static_permittivity": 22.3, "refractive_index": 2.004, "birefringence": 0, "lowest_optical_vibration_at_Γ_in_cm⁻¹": 120, "highest_vibration_at_Γ_without_the_longitudinal_shift_in_cm⁻¹": 833, "highest_vibration_at_Γ_with_the_longitudinal_shift_in_cm⁻¹": 833}, "structure": {"cell": {"a": 8.099}, "sites": [["Ba", "8c", 0.25, 0.25, 0.25], ["Mg", "4a", 0, 0, 0], ["W", "4b", 0.5, 0.5, 0.5], ["O", "24e", 0.2628, 0, 0]], "relaxed_in": "PBE0", "starting_structure": "a measured one from the Crystallography Open Database"}, "notes_on_the_results": {"notes": ["Electronic permittivity ε∞, with the ions held: 4.02. Well below the gap and above the vibrations, the mean gives a refractive index of 2.004.", "Born charges in e, as means over directions: Ba +2.78, Mg +2.86, W +6.67, O −2.52 (principal values −3.73, −1.91 and −1.91).", "Static permittivity, with the ions free and the cell held: 22.3. Of the 18.3 that the ions add to the mean, 9.39 comes from the vibration at 275 cm⁻¹ (kinetic energy 58% Mg and 36% O) and 7.02 from that at 133 cm⁻¹ (52% Ba, 28% W and 19% O). The polar vibrations' mean frequency, weighted by what each adds and taken over inverse squares, is 185 cm⁻¹.", "Optical vibrations at Γ, without the longitudinal shift, in cm⁻¹: 120 (×3), 133* (×3), 139 (×3), 268 (×3), 275* (×3), 329* (×3), 446 (×3), 557 (×2), 596* (×3), 833. Those marked * are infrared-active. The lowest one's kinetic energy is 100% Ba, and the highest one's 100% O. With the field that a long polar wave brings, the polar vibrations reach 715 cm⁻¹ at most, so the highest frequency is still the 833 of one that isn't polar."]}, "run_times": {"this_calculation": ["Our DFT code, PBE0 DFPT Γ-point phonons with their ground state (10 atoms, 4×4×4 k-mesh): 2.8 min on 16 vCPUs (AMD EPYC).", "Our DFT code, PBE0 single point (10 atoms, 16 k-points): 5 s on 16 vCPUs (AMD EPYC).", "Our DFT code, PBE0 DFPT permittivity and Born charges with their ground state, 2 runs (10 atoms): 13 s (16 k-points) and 44 s (4×4×4 k-mesh) on 16 vCPUs (AMD EPYC).", "Together these used 61 vCPU-minutes."]}}